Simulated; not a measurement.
{"formula": "Sc3Ni2", "space_group": "P-3m1", "property": "optical response and colour of a metal", "method": {"name": "r²SCAN", "program": "dft", "known_error": "In our tests on 21 metals, its reflectance near 633 nm missed the measured one by 4 percentage points in the median, but by 19 to 28 in copper, TiN and AuAl₂, and in an earlier test by 38 in VN."}, "notes": ["The spectrum is that of independent particles, without local fields or spin–orbit coupling. The free electrons' damping isn't calculated, but taken as 0.1 eV. The transitions between bands are smeared by 0.1 eV, and their lifetimes, which would smooth peaks and dips, are left out.", "A reflectance is a flat surface's at normal incidence, and the colour is that of its mirror reflection in daylight. They and ε are means over polarisations. The film is free-standing and has that mean ε, and the sunlight is AM1.5G. The sphere is far smaller than the wavelength, and a value for a range is a mean over photon energy. The dip is the lowest clear local minimum from 390 to 750 nm, and its place is only rough.", "The lowest plasmon is taken as the first energy at which ε₁ rises through zero with an ε₂ under 2, or under 5 if that zero is sharp. The strongest peak of energy loss can lie far higher. Over 8 eV ε₁ often grazes zero, so the plasmon can be many eV wide, and another zero could have counted. Its energy hasn't been tested against measurement."], "caution": "The crystal's structure or ground state is in some doubt; see the notes after the results.", "structure": {"cell": {"a": 4.395, "c": 5.453}, "sites": [["Sc", "1a", 0, 0, 0], ["Sc", "2d", "1/3", "2/3", 0.3363], ["Ni", "2d", "1/3", "2/3", 0.8492]], "relaxed_in": "r²SCAN", "starting_structure": "a calculated one from the Alexandria database"}, "values": {"unscreened_plasma_energy_of_free_electrons_eV": 3.71, "least_unscreened_plasma_energy_over_polarisations_eV": 3.56, "polarisation_of_plasmon_and_onset": "along c", "lowest_plasmon_eV": 12.61, "interband_onset_eV": null, "reflectance_percent": {"450 nm": 39, "550 nm": 45, "633 nm": 46, "650 nm": 46}, "permittivity_at_633_nm": {"ε1": 0.71, "ε2": 14}, "dip_in_reflectance": {"wavelength_nm": 480, "reflectance_percent": 38}, "interband_ε2": {"0.5 eV": 56, "0.75 eV": 32, "1 eV": 24, "1.25 eV": 28, "1.5 eV": 17, "2 eV": 14, "3 eV": 12, "5 eV": 7.2}, "colour_CIELAB": {"L*": 73, "a*": 2, "b*": 7, "C*": 7}, "sunlight_absorbed_by_an_opaque_piece_percent": 47, "daylight_through_a_10_nm_film_percent": 36, "width_of_hyperbolic_range_eV": 0.0, "absorption_of_a_small_sphere_in_water_um2_per_um3": {"400 to 700 nm": 18, "700 to 1350 nm": 7.3}, "mean_interband_ε2_from_800_to_2500_nm": 29}, "ground_state": {"method": "r²SCAN", "program": "dft", "energy_above_hull_meV_per_atom": 54, "magnetic_order": "none"}, "notes_on_the_results": {"notes": ["The free electrons' plasma energy is 3.71 eV (3.6 across c and 4.0 along c). The plasmon is given for light polarised along c, where the crystal conducts best. That polarisation's ε₁ first rises through zero at 1.05 eV, but with an ε₂ of 26 that is too damped to count as a plasmon. The lowest zero that is sharp, or has little loss, is the plasmon at 12.61 eV.", "Up to 8 eV, the mean ε₂ of the transitions between bands has a local peak of 13 at 3.2 eV. For light polarised along c, the ε₂ of the transitions between bands is already over 1 at 0.3 eV, the lowest energy that is looked at, so no onset is given. A clear window, in which it stays under 1 just above the plasmon, is looked for only where the plasmon lies under 5 eV.", "At 633 nm, depending on the polarisation, it reflects 49% across c and 42% along c, a contrast of 7 points.", "The absorption of a small sphere of it in water has no strong, clear peak between 0.5 and 5 eV, but rises to 74 μm² per μm³ by 5 eV. The sphere's plasmon needs ε₁ near −3.5 and a small ε₂.", "From 2.04 eV to 2.37 eV, ε₁ is negative for one polarisation and positive for another, and that is the widest of several such stretches. But to count as hyperbolic it has to be larger in size than ε₂ in both, and no such range is 0.05 eV wide. Within that stretch it comes nearest at 2.15 eV, where ε is −1.1 + 14i across c and 0.93 + 12i along c.", "The remaining notes are on the crystal's structure and ground state.", "Another structure of this formula, one from OQMD in space group R-3, lies 17 meV per atom below the crystal."]}, "run_times": {"this_property": ["r²SCAN single point with independent-particle optics (5 atoms, 800 k-points, 88 bands, k·p interpolation between the k-points): 1.9 min on 4 vCPUs (Intel Xeon)."]}}